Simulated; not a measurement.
{"reaction": "Fe(Me-amd)2 → Fe(Me-amd) + Me-amd", "what": "Loss of Me-amd from bis(N,N'-dimethylacetamidinato)iron as a radical, in the gas", "ligands": {"Me-amd": "N,N'-dimethylacetamidinato"}, "about": "Each species is calculated as one uncharged molecule in vacuum, in its lowest form found, whatever its form in a real solid, liquid or vapour. Molecules are chosen to fill series, and some have never been made.", "series": ["Loss of Me-amd from M(Me-amd)2 as a radical, in the gas", "Loss of X from FeX2 as a radical, in the gas"], "method": {"program": "The DFT code, in Gaussian basis sets, with all electrons and scalar relativity (X2C).", "structures": "Shapes, conformers and spins were searched with the learned potential OrbMol-v2. The lowest few of each spin were then relaxed in PBE0-D3(BJ), which also gave the harmonic vibrations. That used x2c-TZVPPall on C and H, and the energies' basis on other atoms.", "energies": "Single points on those structures, each with a search for lower electronic states, in x2c-TZVPPall (quadruple zeta from K on) with added diffuse functions, and with no counterpoise correction. Open shells are unrestricted, and so is a singlet where that lowers it. Each species has the spin that is lowest in ωB97M-V, which is the main method. ωB97M(2) is a double hybrid. Its second-order term can fail badly for a partly filled d shell, above all in the first row.", "thermal_terms": "An ideal gas at 1 bar, of rigid rotors with PBE0-D3(BJ)'s unscaled harmonic vibrations. The entropy of modes under about 100 cm⁻¹ is damped by Grimme's formula. Only one conformer counts, so entropies and free energies of floppy molecules are rough. All the methods share these terms, and the spin–orbit shift.", "charges_and_bond_orders": "Intrinsic charges and spin populations come from the DFT code's own form of intrinsic atomic orbitals, and bond orders are Wiberg–Mayer indices in similar orbitals.", "spin_orbit_coupling": "Only degenerate radicals' first-order lowering is counted, from their PBE0 orbitals, or for a free atom from the DFT code's built-in PBE atom."}, "check_against_measurements": "This reaction counts as unchecked, as the check had too few cases like it. On 30 measured transition metals' bond enthalpies (nearly all to F, Cl or methyl, and none of them to Zr or Hf), ωB97M-V is off by a mean of 18 kJ/mol (4.8%), and passes the marks that were set beforehand.", "check_of_the_search": "Of 139 random reactions that were searched again, with 2.5 times the effort and other random starts, 0 of 263 species and 2 of 32 saddles came out over 4 kJ/mol lower. The largest fall in a barrier was 41 kJ/mol (13%). The reaction enthalpies moved by a mean of 0.1 kJ/mol (0.04%). That leaves out 1 whose repeat hadn't ended.", "doubts": ["Some of these results are doubtful; see the notes after them."], "products_less_reactants": {"enthalpy_at_298_K_kJ_per_mol": {"ωB97M-V": 408.3, "PBE0-D3(BJ)": 384.5, "r²SCAN-D4": 378.2, "ωB97M(2)": 405.9}, "agreement": "The 4 values agree on its sign. They span 30 kJ/mol, or 7% of ωB97M-V's.", "no_value": {"CCSD(T)": "A run failed, or lacked memory."}, "its_parts_kJ_per_mol": {"ωB97M-V electronic energy": 418.4, "spin–orbit shift": 0.0, "PBE0-D3(BJ) zero-point energy": -9.1, "heating to 298 K": -1.1}, "PBE0-D3(BJ)_entropy_at_298_K_J_per_mol_K": 188, "ωB97M-V_Gibbs_energy_at_1_bar_kJ_per_mol": {"298 K": 352, "500 K": 312, "700 K": 272}, "D3(BJ)_dispersion's_part_of_PBE0's_value_kJ_per_mol": 13.2}, "the_broken_bond_in_PBE0-D3(BJ)": {"ligand": "Me-amd", "binds": "by 2 of its 2 possible donor atoms", "distances_Å": {"Fe–N": [2.034, 2.037]}, "sum_of_those_bonds'_orders": 0.69, "ligand's_intrinsic_charge_e": -0.6, "ligand's_Bader_charge_e": -0.66, "electronic_energy_to_part_the_unrelaxed_fragments_kJ_per_mol": 418, "their_relaxation_afterwards_kJ_per_mol": {"the rest": 0, "the ligand": -24}}, "ceilings_on_the_rate": {"method": "A rough ceiling, as no path was searched: the equilibrium constant, times the rate at which the two products would rejoin if every collision of hard spheres 5 Å across did so, and at most kT/h. A barrier to rejoining, a change of spin or the need to line up makes the real rate lower, perhaps by powers of ten. It's the forward rate alone, in the high-pressure limit, so a small molecule at a reactor's pressure can be far slower, and a surface far faster. The rates aren't checked against measurements, and an error of 10 kJ/mol changes one 8-fold at 300 °C. The methods share their entropies, whose error can be tenfold too, and isn't in the spread.", "200 °C": {"log10_of_the_rate_per_s": {"ωB97M-V": -25.3, "PBE0-D3(BJ)": -22.7, "r²SCAN-D4": -22.0, "ωB97M(2)": -25.1}, "spread_across_methods_in_powers_of_ten": 3.3, "in_ωB97M-V": {"set_by": "the products' parting", "ΔH_kJ_per_mol": 406, "log10_of_the_prefactor_of_exp(−ΔH/RT)_per_s": 19.5}}, "300 °C": {"log10_of_the_rate_per_s": {"ωB97M-V": -17.4, "PBE0-D3(BJ)": -15.3, "r²SCAN-D4": -14.7, "ωB97M(2)": -17.2}, "spread_across_methods_in_powers_of_ten": 2.7, "in_ωB97M-V": {"set_by": "the products' parting", "ΔH_kJ_per_mol": 405, "log10_of_the_prefactor_of_exp(−ΔH/RT)_per_s": 19.5}}, "400 °C": {"log10_of_the_rate_per_s": {"ωB97M-V": -11.9, "PBE0-D3(BJ)": -10.0, "r²SCAN-D4": -9.6, "ωB97M(2)": -11.7}, "spread_across_methods_in_powers_of_ten": 2.3, "in_ωB97M-V": {"set_by": "the products' parting", "ΔH_kJ_per_mol": 404, "log10_of_the_prefactor_of_exp(−ΔH/RT)_per_s": 19.5}}}, "species": [{"species": "Fe(Me-amd)2", "name": "bis(N,N'-dimethylacetamidinato)iron", "formula": "C8H18FeN4", "spin": "quintet", "⟨S²⟩_in_ωB97M-V": 6.017, "spins_tried": ["singlet", "triplet", "quintet"], "electronic_energies_of_other_low_spins_over_this_one_kJ_per_mol": {"triplet": {"ωB97M-V": 15.2, "PBE0-D3(BJ)": 27.6, "r²SCAN-D4": 1.5, "ωB97M(2)": -12.2}, "broken-symmetry singlet (a mixture of spins, with ⟨S²⟩ = 1.01 in ωB97M-V)": {"ωB97M-V": 73.2, "PBE0-D3(BJ)": 79.2, "r²SCAN-D4": 36.0, "ωB97M(2)": 42.6}}, "starts_relaxed": {"by the learned potential": 74, "by DFT, until clearly higher": 4}, "in_PBE0-D3(BJ)": {"bonds_to_the_centre": [{"ligand": "Me-amd", "count": 2, "binds": "by 2 of its 2 possible donor atoms", "distances_Å": {"Fe–N": [2.034, 2.037]}, "sum_of_those_bonds'_orders": 0.69, "ligand's_intrinsic_charge_e": -0.6}], "angles_degrees": {"N–Fe–N": [66, 133, 136, 137]}, "centre's_charge_e": {"intrinsic": 1.21, "Bader": 1.31}, "centre's_intrinsic_spin_population": 3.67, "dipole_moment_D": 0.01, "highest_filled_level_eV": -4.98, "orbital_gap_eV": 4.74, "zero_point_energy_kJ_per_mol": 685.6, "entropy_at_298_K_J_per_mol_K": 585, "strongest_harmonic_infrared_bands_[cm⁻¹,km/mol]": [[343, 219], [1432, 281], [1549, 161], [1587, 863], [2982, 488]], "atoms_Å": "Fe 0.000 0.000 0.000; C -1.440 -1.674 2.493; N -0.466 -0.920 1.757; C 0.680 -0.521 2.286; C 1.125 -0.827 3.681; N 1.418 0.191 1.445; C 2.713 0.686 1.815; H -1.816 -1.142 3.377; H -1.065 -2.649 2.827; H -2.297 -1.866 1.848; H 2.072 -1.372 3.660; H 0.393 -1.419 4.225; H 1.305 0.100 4.228; H 3.422 -0.115 2.063; H 2.680 1.369 2.674; H 3.134 1.242 0.978; C -1.591 2.581 -1.381; N -0.901 1.328 -1.255; C -0.696 0.517 -2.282; C -1.112 0.806 -3.689; N -0.073 -0.602 -1.941; C 0.274 -1.596 -2.915; H -1.643 3.053 -0.400; H -2.622 2.469 -1.739; H -1.081 3.286 -2.050; H -1.610 1.768 -3.781; H -0.239 0.798 -4.346; H -1.787 0.025 -4.048; H -0.602 -2.011 -3.432; H 0.775 -2.424 -2.416; H 0.959 -1.219 -3.687"}}, {"species": "Fe(Me-amd)", "name": "(N,N'-dimethylacetamidinato)iron", "formula": "C4H9FeN2", "spin": "sextet", "⟨S²⟩_in_ωB97M-V": 8.759, "spins_tried": ["doublet", "quartet", "sextet"], "electronic_energies_of_other_low_spins_over_this_one_kJ_per_mol": {"broken-symmetry quartet (a mixture of spins, with ⟨S²⟩ = 4.13 in ωB97M-V)": {"ωB97M-V": 3.1, "PBE0-D3(BJ)": 31.7, "r²SCAN-D4": 22.2, "ωB97M(2)": 15.5}}, "starts_relaxed": {"by the learned potential": 58, "by DFT, until clearly higher": 3}, "in_PBE0-D3(BJ)": {"bonds_to_the_centre": [{"ligand": "Me-amd", "count": 1, "binds": "by 2 of its 2 possible donor atoms", "distances_Å": {"Fe–N": [2.044, 2.049]}, "sum_of_those_bonds'_orders": 0.69, "ligand's_intrinsic_charge_e": -0.66}], "angles_degrees": {"N–Fe–N": [65]}, "centre's_charge_e": {"intrinsic": 0.66, "Bader": 0.61}, "centre's_intrinsic_spin_population": 4.64, "dipole_moment_D": 3.62, "highest_filled_level_eV": -4.27, "orbital_gap_eV": 2.95, "zero_point_energy_kJ_per_mol": 342.4, "entropy_at_298_K_J_per_mol_K": 411, "strongest_harmonic_infrared_bands_[cm⁻¹,km/mol]": [[1268, 99], [1433, 129], [1550, 79], [1582, 327], [2995, 205]], "atoms_Å": "Fe 0.000 0.000 0.000; C 1.905 2.736 -0.015; N 1.538 1.352 0.073; C 2.407 0.376 0.278; C 3.879 0.574 0.447; N 1.843 -0.823 0.320; C 2.600 -2.022 0.530; H 2.368 3.112 0.905; H 1.006 3.328 -0.187; H 2.591 2.942 -0.846; H 4.417 0.034 -0.335; H 4.203 0.156 1.403; H 4.159 1.623 0.407; H 3.120 -2.031 1.496; H 1.924 -2.876 0.519; H 3.351 -2.191 -0.252"}}, {"species": "Me-amd", "name": "the neutral radical of the N,N'-dimethylacetamidinato ligand", "formula": "C4H9N2", "smiles": "C[N]C(C)=NC", "spin": "doublet", "⟨S²⟩_in_ωB97M-V": 0.786}], "notes_on_the_results": {"doubts": ["The methods disagree on the spin of Fe(Me-amd)2: the triplet is lower in ωB97M(2). Every value is for the quintet.", "In ωB97M-V the broken-symmetry quartet (a mixture of spins, with ⟨S²⟩ = 4.13 in ωB97M-V) of Fe(Me-amd) is only 3 kJ/mol higher, which is too little to be sure of its spin."]}, "run_times": ["search over shapes, conformers and spins, with the learned potential OrbMol-v2, 3 runs (15 to 31 atoms): 58 to 247 s each on 4 vCPUs (AMD EPYC, Intel Xeon).", "PBE0-D3(BJ) relaxations and vibrations, in the DFT code (31 atoms): 5,118 s on 16 vCPUs (AMD EPYC).", "single points in four functionals, with PBE0's charges and bond orders, in the DFT code, 3 runs (31 atoms): 584 to 1,101 s each on 16 vCPUs (AMD EPYC).", "PBE0-D3(BJ) relaxations and vibrations, in the DFT code (16 atoms): 872 s on 8 vCPUs (AMD EPYC).", "single points in four functionals, with PBE0's charges and bond orders, in the DFT code, 2 runs (16 atoms): 505 to 526 s each on 8 vCPUs (AMD EPYC).", "PBE0-D3(BJ) relaxations and vibrations, in the DFT code (15 atoms): 69 s on 4 vCPUs (AMD EPYC).", "single points in four functionals, with PBE0's charges and bond orders, in the DFT code (15 atoms): 68 s on 4 vCPUs (AMD EPYC).", "CCSD(T), not tried on CPUs once it had given no value on a GPU: 2 s on 4 vCPUs (AMD EPYC).", "CCSD(T) in a triple-zeta basis, and MP2 in a quadruple-zeta one, in the DFT code, in which at least one calculation stopped for want of memory (16 atoms): 555 s on 16 vCPUs (AMD EPYC).", "CCSD(T) in a triple-zeta basis, and MP2 in a quadruple-zeta one, in the DFT code (16 atoms): 2,269 s on 32 vCPUs (AMD EPYC).", "CCSD(T) in a triple-zeta basis, and MP2 in a quadruple-zeta one, in the DFT code, 2 runs (15 atoms): 464 to 522 s each on 16 vCPUs (AMD EPYC).", "PBE0-D3(BJ) single points of the two unrelaxed fragments, in the DFT code (16 atoms): 34 s on 8 vCPUs (AMD EPYC)."]}